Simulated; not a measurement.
{"formula": "V2NiPt6", "space_group": "Fmmm", "property": "Bader charges", "method": {"name": "r²SCAN, with Bader's analysis of the density", "program": "our DFT code", "known_error": "In our tests on over 100 crystals, our DFT code's and VASP's mean charges of an element differed by 0.01 e in the median, and by about 0.3 e at most, in perchlorates, where our DFT code's match a calculation with all the electrons."}, "notes": ["Sites are numbered by element in the order of the structure's list, and are given only where an element's atoms differ by 0.05 e or more.", "A Bader charge is not an oxidation state: in a salt it's usually smaller, and in an alloy it also counts how the atoms share the space.", "Our own script averages the atoms' charges, and gives any maximum of the density on a bond between two like atoms of a non-metal or metalloid to those atoms.", "Electrons between the atoms, as in an electride, count as an atom's unless the density has a maximum there.", "The values leave out spin–orbit coupling.", "The remaining notes are on the crystal's structure and ground state.", "r²SCAN can give a metal moments that are too large, or that the real one lacks, and can choose the wrong order."], "structure": {"cell": {"a": 3.861, "b": 11.489, "c": 11.605}, "sites": [["V", "8i", 0, 0, 0.3383], ["Ni", "4a", 0, 0, 0], ["Pt", "8h", 0, 0.3416, 0], ["Pt", "16m", 0, 0.1543, 0.1674]], "relaxed_in": "r²SCAN", "starting_structure": "a calculated one from the Alexandria database"}, "values": {"mean_charges_e": {"V": 1.37, "Ni": 0.22, "Pt": -0.49}, "charges_of_unlike_sites_e": {"Pt1": -0.44, "Pt2": -0.52}, "mean_basin_volumes_Å3": {"V": 8.8, "Ni": 10.3, "Pt": 16.8}}, "ground_state": {"method": "r²SCAN", "program": "our DFT code", "energy_above_hull_meV_per_atom": 5, "magnetic_order": "ferromagnetic"}, "run_times": {"this_property": ["Our DFT code, r²SCAN single point with Bader charges (9 atoms, 648 k-points, spin-polarised): 54 s on 16 vCPUs (AMD EPYC)."]}}